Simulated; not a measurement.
{"formula": "Li4Er3TmS8", "space_group": "R-3m", "property": "electric field gradients and quadrupole couplings", "method": {"name": "r²SCAN", "program": "our DFT code", "known_error": "In our tests on 74 crystals, 83 quadrupole couplings of various elements lay typically 10% from the measured ones, and within 25% four times in five, though small ones can be far off."}, "notes": ["The gradients are for atoms at rest. Vzz is the tensor's principal value of largest size. A coupling is the size of eQVzz/h, for the isotope's tabulated quadrupole moment Q (Stone, IAEA, INDC(NDS)-0833, 2021). A site's number counts its element's sites in the structure's order.", "Any hyperfine field from the 4f moments of Er and Tm is left out.", "The remaining notes are on the crystal's structure and ground state.", "Er and Tm are calculated as trivalent, with their 4f electrons held in the core, so those moments and levels are left out. Their PAW files are pslibrary's, regenerated with an added f projector that was set by agreement with VASP.", "Tm's empty 4f level may really lie below the conduction band, and narrow the gap.", "The gap in r²SCAN is usually too narrow, unless a real 4f level lies inside it."], "values": {"sites": {"Li1": {"Vzz_1e21_V_per_m2": 0.022, "asymmetry": 0.0, "Vzz_axis": "along c", "isotope": "7Li", "quadrupole_coupling_size_MHz": 0.021, "highest_NQR_line_MHz": 0.011}, "Li2": {"Vzz_1e21_V_per_m2": 0.022, "asymmetry": 0.01, "Vzz_axis": "at 52° to its shortest bond (to S)", "isotope": "7Li", "quadrupole_coupling_size_MHz": 0.021, "highest_NQR_line_MHz": 0.01}, "Er": {"Vzz_1e21_V_per_m2": null}, "Tm": {"Vzz_1e21_V_per_m2": null}, "S1": {"Vzz_1e21_V_per_m2": -0.23, "asymmetry": 0.0, "isotope": "33S", "quadrupole_coupling_size_MHz": 0.379, "highest_NQR_line_MHz": 0.19}, "S2": {"Vzz_1e21_V_per_m2": -0.29, "asymmetry": 0.61, "isotope": "33S", "quadrupole_coupling_size_MHz": 0.484, "highest_NQR_line_MHz": 0.256}}}, "structure": {"cell": {"a": 7.72, "c": 18.463}, "sites": [["Li", "3a", 0, 0, 0], ["Li", "9e", 0.5, 0, 0], ["Er", "9d", 0.5, 0, 0.5], ["Tm", "3b", 0, 0, 0.5], ["S", "6c", 0, 0, 0.2493], ["S", "18h", 0.1661, 0.8339, 0.5825]], "relaxed_in": "r²SCAN", "starting_structure": "a calculated one from the Alexandria database"}, "ground_state": {"method": "r²SCAN", "program": "our DFT code", "energy_above_hull_meV_per_atom": 0, "magnetic_order_without_4f_moments": "none"}, "notes_on_the_results": {"notes": ["In 10²¹ V/m², Vzz comes out as +1.94 (asymmetry 0.07) at Er and +1.83 (asymmetry 0.00) at Tm. That isn't given as a value, since the 4f electrons are frozen as a round shell, which leaves out their own gradient."]}, "run_times": {"this_property": ["Our DFT code, r²SCAN single point with electric field gradients (16 atoms, 5×5×5 k-mesh): 26 s on 4 vCPUs (Intel Xeon)."]}}